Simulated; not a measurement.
{"formula": "NbMnAs2", "space_group": "Pnma", "property": "band gap", "method": {"name": "HSE06, without phonons or spin–orbit coupling", "program": "dft", "known_error": "In our tests HSE06 closed several narrow gaps, of up to 0.3 eV, and an optical one of 0.75 eV. A zero can also be false where the real crystal has a lower symmetry."}, "notes": ["The run keeps the crystal's symmetry, so it could miss a gap that needs orbitals or charges to order.", "The remaining notes are on the crystal's structure and ground state.", "r²SCAN can give a metal moments that are too large, or that the real one lacks, and can choose the wrong order."], "structure": {"cell": {"a": 5.952, "b": 3.526, "c": 12.722}, "sites": [["Nb", "4c", -0.0099, 0.25, 0.1689], ["Mn", "4c", 0.0125, 0.25, 0.4083], ["As", "4c", 0.1764, 0.25, 0.6976], ["As", "4c", 0.1996, 0.25, 0.9627]], "relaxed_in": "r²SCAN", "starting_structure": "a calculated one from the Alexandria database"}, "values": {"band_gap_eV": 0.0}, "ground_state": {"method": "r²SCAN", "program": "dft", "energy_above_hull_meV_per_atom": 62, "band_gap_eV": 0.0, "magnetic_order": "antiferromagnetic"}, "notes_on_the_results": {"notes": ["The valence and conduction bands overlap, by at least 0.20 eV."]}, "run_times": {"this_property": ["HSE06 single point with band energies (16 atoms, 64 k-points, bands at 11 k-points, spin-polarised): 2.7 min on 16 vCPUs (Intel Xeon).", "HSE06 single point (16 atoms, 64 k-points, spin-polarised): 69 s on 16 vCPUs (AMD EPYC).", "Together these used 61 vCPU-minutes."]}}